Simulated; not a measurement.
{"formula": "K3Sb(NO3)3F3", "space_group": "Cmc2_1", "property": "refractive index and optical absorption", "method": {"name": "r²SCAN by independent particles, moved to HSE06's gap, without excitons, local fields, phonons or spin–orbit coupling", "program": "dft", "known_error": "In our tests on 54 crystals with direct gaps over 1.2 eV, it missed the refractive index measured below the gap by 3% on average, while Abbe numbers were about a quarter too high, and absorption near the edge was often only half the measured."}, "notes": ["If p, d or f levels of Sb form a band edge, spin–orbit coupling mixes them, which can brighten a weak or forbidden transition, though not one that parity forbids, and can shrink the spread between polarisations.", "The nitrate ion also absorbs light near 4.1 eV, by an excitation within the ion, which a band gap leaves out (in water at 303 nm: Holliman et al., 2017, Sci. Rep. 7, 11105).", "Coordinates of k are in the reciprocal axes of the conventional cell.", "The remaining notes are on the crystal's structure and ground state.", "The gap in r²SCAN is typically 20 to 30% too narrow, by our tests."], "structure": {"cell": {"a": 11.363, "b": 13.875, "c": 7.232}, "sites": [["K", "4a", 0, 0.0998, 0], ["K", "8b", 0.2074, 0.323, 0.2771], ["Sb", "4a", 0, 0.3658, 0.8442], ["N", "4a", 0, 0.2008, 0.4794], ["N", "8b", 0.2375, 0.0533, 0.2589], ["O", "4a", 0, 0.2188, 0.3091], ["O", "8b", 0.0955, 0.1935, 0.5641], ["O", "8b", 0.1493, 0.0003, 0.2518], ["O", "8b", 0.18, 0.4686, 0.8707], ["O", "8b", 0.2465, 0.1258, 0.1593], ["F", "4a", 0, 0.4214, 0.0904], ["F", "8b", 0.1148, 0.2724, 0.9477]], "relaxed_in": "r²SCAN", "starting_structure": "a calculated one from the Materials Project"}, "values": {"refractive_index_at_long_wavelengths": 1.58, "electronic_permittivity": 2.5, "refractive_index_at_589_nm": 1.6, "refractive_index_at_589_nm_by_polarisation": {"along a": 1.66, "along b": 1.56, "along c": 1.57}, "birefringence_at_long_wavelengths": 0.093, "birefringence_at_589_nm": 0.099, "abbe_number": 42, "onset_of_direct_absorption_at_1_per_μm_eV": 5.63, "onset_above_band_gap_eV": 0.34, "onset_of_direct_absorption_at_10_per_μm_eV": 6.33, "direct_absorption_at_589_nm_per_μm": 0, "efficiency_of_an_ideal_solar_cell_0.5_μm_thick_by_direct_absorption_percent": 0.0}, "ground_state": {"method": "r²SCAN", "program": "dft", "energy_above_hull_meV_per_atom": 52, "magnetic_order": "none"}, "notes_on_the_results": {"notes": ["Every transition is moved up by 1.51 eV, which makes the least direct gap 5.30 eV, as in HSE06. That is also its band gap, to within 0.02 eV.", "The transition across r²SCAN's least direct gap, at a point near k = (0, 0.44, 0.44), is forbidden or nearly so: its Kane energy 2|p|²/m is under 0.01 eV. The first transition at that point whose mean Kane energy is 1 eV or more lies 1.48 eV higher.", "Direct absorption that is under 1 per μm, but can still matter in a thick piece, begins at the least direct gap of 5.30 eV.", "Some polarisation reaches 1 per μm at 5.32 eV, and at 5.67 eV all of them do, a spread of 0.35 eV. By axis, it is first reached at 5.32 eV along a, 5.45 eV along b and 5.62 eV along c. In between, the strongest absorption falls back to 0.15 per μm, at 5.59 eV.", "Up to 12 eV, the mean ε₂, smoothed by 0.1 eV, has 6 peaks, of which the lowest in energy and the most prominent are 8.0 at 7.2 eV, 1.6 at 8.0 eV, 2.6 at 8.7 eV and 1.3 at 11.6 eV.", "The onsets share the error of HSE06's gap. In our tests on crystals other than halides to which it gave 4 to 6 eV, HSE06 missed 14 measured band gaps by 0.4 eV on average, nearly always too narrow, and 28 edges of absorption by as much, either way."]}, "run_times": {"this_property": ["HSE06 single point with band energies (38 atoms, 3×3×3 k-mesh, bands at 6 k-points): 56 s on 32 vCPUs (AMD EPYC).", "r²SCAN single point with independent-particle optics (38 atoms, 36 k-points, 251 bands, k·p interpolation between the k-points): 2.3 min on 4 vCPUs (AMD EPYC).", "r²SCAN single point with independent-particle optics (38 atoms, 36 k-points, 1 k-point for the optics, 67 empty bands): 34 s on 16 vCPUs (AMD EPYC).", "Together these used 48 vCPU-minutes."]}}